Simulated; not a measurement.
{"property": "binding of a point defect to a dislocation", "host": "GaN", "host_structure": "wurtzite", "dislocation": "perfect basal screw dislocation", "burgers_vector": "1/3⟨11-20⟩, 3.18 Å long", "line": "⟨11-20⟩", "form": "shuffle set, in the middle of a six-membered ring (rings as seen along the line)", "defect": "Ni in place of Ga", "series": ["Substitutes for Ga, and its vacancy, at the perfect basal screw dislocation (shuffle set) in GaN, by defect", "Ni in place of Ga at the dislocations of GaN, by dislocation"], "definition": "The defect's energy in the perfect crystal less that at its best place found at the core, each over the same cell without it, so that a positive value means attraction. The defect is defined by the atoms added and removed, and may take any shape. The main value has the Fermi level at the middle of each method's own gap, and on each side the charge that HSE06 makes stable there, among those found. The cores' own bands keep their filling.", "cell": "A periodic cell of 576 atoms, 12.7 Å long along the line, has two straight dislocations of opposite sign. Each lies 16 Å from the nearest other, and the cell was strained to cancel its mean stress, except along the line. They were begun undissociated, and the cell is too small for widely split partials. One dislocation takes the defect.", "method": "Plane-wave PAW DFT in our DFT code, at 0 K, with no vibrations or spin–orbit coupling. Every run has a cutoff of 330 eV (the middle of its fade, and below the program's default for many elements) and Gaussian smearing of 0.01 eV. r²SCAN relaxed the structures, at its own lattice. The values in HSE06 and a dielectric-dependent r²SCAN hybrid (18.4% exact exchange, which is 1/ε∞ in r²SCAN) are single points on those. Each supercell's energy follows our DFT code's search for lower electronic states, magnetic ones included. The reference is a perfect supercell of 576 atoms with the same length along the line. Forces are under 0.02 eV/Å, at the k-point (¼, ¼, ¼). Charged cells have Kumagai and Oba's correction, with r²SCAN's static permittivity (a mean of 9.9), and the two cells are aligned by the potential at the atoms farthest from the cores. A charge counts only where our own test finds its carriers bound to the defect, and not spread through the cell or along a core. A carrier that only a hybrid's own relaxation would trap is missed.", "search": "At the core the learned potential PET-OMat made 57 relaxations, from unlike sites and from random leaps. At each charge of the main search another learned potential relaxed 35 starts. DFT relaxed 19 structures: the lowest of those and some sites picked for their strain or bonding, and at other charges its own lowest and some with a bond opened. The perfect crystal was searched likewise, with 4 in DFT.", "known_errors": "This kind of calculation missed its small check against measurements. In Si, r²SCAN binds neutral O 44% and neutral B 90% more strongly than measured, and neutral Au 53% more weakly, though measurements average over sites. A weaker check of sites, mostly against images of nitride alloys, passed with 9 of 10: in eight cases in GaN, AlN and diamond (four from one experiment) r²SCAN puts the solute on the observed side of the core, as its size alone would, and in GaN it picks the dislocation that gathers more Al, but not the one that gathers more Mg. Binding energies in other hosts, and the charge levels, are unchecked. In 15 repeats, a cell with 1.8 times the atoms changed r²SCAN's binding by 0.025 eV (3%) on average, and by up to 0.08 eV (20%) for a charged dopant in GaAs. In 5, a longer line changed it by 0.016 eV (1%) on average. In 29 random cases, two searches from different seeds, one twice as wide and neither with exchanges of atoms, gave main values within 0.05 eV in 25. For a vacancy and an interstitial in SiC they differed by 0.6 and 0.7 eV (19 and 66%). In 6 cases the energy at some charge differed by over 0.1 eV, so the other charges and the levels are less sure. On 67 bindings in 14 semiconductors, r²SCAN in VASP differed by 0.024 eV (2%) on average, and at most by 0.18 eV (43%), for Cu in InP. That leaves out five in which VASP ended in another spin state, and those in which it gave no value. In 58 tests of r²SCAN, PBEsol and RPBE on small cells, these settings gave forces within 0.5% of those at 600 eV with the default cores.", "charge": {"at_the_core": -1, "in_the_perfect_crystal": 0}, "binding_energy_eV": {"r²SCAN": 0.6, "HSE06": 0.84, "dielectric-dependent r²SCAN hybrid": 0.93}, "agreement": "All find attraction. They span 0.33 eV, or 42% of their mean size.", "by_charge": {"+2": {"r²SCAN at the core": "3 N at 1.78–1.99 Å, 1.0 μB", "r²SCAN in the perfect crystal": "not calculated"}, "+1": {"r²SCAN at the core": "3 N at 1.84–2.06 Å, 2.0 μB", "r²SCAN in the perfect crystal": "leaves holes in a band"}, "0": {"r²SCAN at the core": "4 N at 1.94–2.10 Å, 1.0 μB", "r²SCAN in the perfect crystal": "4 N at 1.94–1.95 Å, 3.0 μB", "binding_eV": {"r²SCAN": 0.44, "HSE06": 0.31}}, "−1": {"r²SCAN at the core": "4 N at 2.00–2.15 Å, 2.0 μB", "r²SCAN in the perfect crystal": "4 N at 2.01–2.02 Å, 2.0 μB", "binding_eV": {"r²SCAN": 0.93, "HSE06": 0.91}}, "−2": {"r²SCAN at the core": "3 N at 1.90–1.98 Å, 1.0 μB, but not stable while the clean core is neutral, so the core itself may hold these carriers", "r²SCAN in the perfect crystal": "not calculated"}}, "charge_levels": {"about": "Transitions between the charges that count, in eV above the perfect crystal's valence edge, so with no shallow, hydrogen-like ones. HSE06 has only the charges that r²SCAN makes stable in or near its gap, at the core or in the crystal. The core's are given only within the window in which the clean core stays neutral, as judged by the clean array's bands and by opening a bond to trap two carriers, with like trials of one. Here it's narrowed by a deeper trap, which separate runs found by relaxing a guest's charged form without the guest.", "r²SCAN": {"crystal's_gap": 2.37, "in_the_perfect_crystal": {"0/−1": 1.52}, "window": [0.16, 2.15], "at_the_core": {"+2/0": 0.3, "0/−1": 1.02}, "binding_eV_with_the_Fermi_level_at_the_window's_ends": [0.71, 0.93]}, "HSE06": {"crystal's_gap": 3.21, "in_the_perfect_crystal": {"0/−1": 1.67}, "window": [0.24, 2.98], "at_the_core": {"+2/0": 0.83, "0/−1": 1.08}, "binding_eV_with_the_Fermi_level_at_the_window's_ends": [1.5, 0.91]}}, "by_place": {"about": "r²SCAN's binding at each unlike place that it relaxed, with the charge 0 there and in the perfect crystal.", "columns": ["x from the core's middle (Å)", "y", "the clean site's volume (% over the crystal's)", "nearest atoms", "binding (eV)"], "rows": [[1.0, -0.9, 2.1, "4 N at 1.94–2.10 Å, with 1 μB, for 3 in the crystal", 0.44], [-0.8, 1.8, 2.1, "4 N at 1.88–2.14 Å", 0.34], [-1.8, -0.8, 0.2, "4 N at 1.87–2.16 Å", 0.33], [2.0, 1.7, -0.8, "4 N at 1.95–1.98 Å", 0.22], [7.5, -8.6, 0.0, "4 N at 1.94–1.95 Å", 0.01, "between the dislocations"], [-1.3, -1.2, 0.2, "2 N at 1.77–2.05 Å, with 1 μB, for 3 in the crystal", -0.33]]}, "structures_in_r²SCAN": {"about": "Of the main states. Atoms are given in Å from the guest, with z along the line, and at the core y normal to (0001). The crystal's nearest neighbours are 1.95 Å apart. A Löwdin charge depends on its basis, and suits only a comparison of the two places.", "clean_core": {"period_ang": 3.18, "in_6.37_ang_of_line": {"rings_of_3_4_5_or_7_atoms": {}, "atoms_without_their_four_usual_neighbours": {}}, "shortest_and_longest_bonds_ang": {"Ga–N": [1.9, 2.14]}, "least_and_greatest_bond_angle_deg": [91, 130]}, "at_the_core": {"ang_from_the_core's_middle": 1.3, "clean_site's_Voronoi_volume_percent_over_the_crystal's": 2.1, "clean_site's_neighbours": {"N": 4}, "electron's_potential_energy_at_the_clean_site_over_the_far_atoms'_eV": -0.34, "nearest_atoms": "4 N at 2.00–2.15 Å", "ang_off_its_site": 0.11, "host_atoms_that_moved_over_0.3_bonds": 0, "Lowdin_charge_e": 1.21, "moment_added_to_the_cell_muB": 2.0, "guest's_Hirshfeld_moment_muB": 1.55, "charge_correction_eV": 0.09, "atoms": ["Ni 0.00 0.00 0.00", "N 1.10 -0.56 1.58", "N 1.02 -0.60 -1.69", "N -1.78 -0.57 -1.02", "N 0.00 2.02 0.73", "Ga -2.71 0.10 0.48", "Ga 0.94 2.57 -0.89", "N -1.69 -0.56 2.27", "Ga 1.02 -2.47 1.35", "Ga 0.08 0.08 3.10", "Ga -1.77 -2.49 -0.71", "Ga 2.80 0.05 -1.45", "N 0.06 -3.15 -0.28", "Ga 0.03 0.05 -3.22", "N -0.01 1.99 -2.53", "Ga 1.01 -2.51 -1.84", "Ga 2.86 0.08 1.73", "N -2.79 2.00 -0.15", "Ga -1.77 2.65 1.33"]}, "in_the_perfect_crystal": {"nearest_atoms": "4 N at 1.94–1.95 Å", "ang_off_its_site": 0.01, "host_atoms_that_moved_over_0.3_bonds": 0, "Lowdin_charge_e": 1.37, "moment_added_to_the_cell_muB": 3.0, "guest's_Hirshfeld_moment_muB": 1.85, "relaxation_volume_from_the_cell's_pressure_ang3": -0.6, "atoms": ["Ni 0.00 0.00 0.00", "N -0.92 -0.63 1.59", "N 1.84 -0.63 0.00", "N -0.92 -0.63 -1.59", "N 0.00 1.95 0.00", "Ga 1.83 -2.58 0.00", "Ga -0.92 -2.58 -1.59", "Ga -0.92 -2.59 1.59", "Ga -0.92 2.59 1.59", "Ga -0.92 2.59 -1.59", "Ga 1.84 2.59 0.00", "Ga 2.75 0.01 1.59", "Ga -2.75 0.01 1.58", "Ga -2.75 0.01 -1.59", "Ga 0.00 0.01 3.18", "Ga 2.75 0.01 -1.59", "Ga 0.00 0.01 -3.18", "N 0.00 -3.23 0.00"]}}, "run_times": ["r²SCAN relaxation of the host alone in the dipole's cell, with a search for lower electronic states, in our DFT code (576 atoms): 417 s on 32 vCPUs (AMD EPYC).", "a search of a defect's sites and shapes, with the learned potential PET-OMat, 2 runs (576 atoms): 150 to 206 s each on 16 vCPUs (AMD EPYC, Intel Xeon).", "r²SCAN relaxation of the defect in the dipole's cell, with a search for lower electronic states, in our DFT code, 19 runs (576 atoms): 48 to 159 s each on one H100.", "relaxations with a learned potential, and not DFT, 8 runs (576 atoms): 3 to 9 s each on one shared H100.", "r²SCAN relaxation of the host after the guest has left, in the dipole's cell, with a search for lower electronic states, in our DFT code, 2 runs (576 atoms): 32 to 34 s each on one H100.", "HSE06 single point of the defect in the dipole's cell, with a search for lower electronic states, in our DFT code, 6 runs (576 atoms): 173 to 282 s each on one H100.", "HSE06 single point of the host alone in the dipole's cell, with a search for lower electronic states, in our DFT code (576 atoms): 57 s on one H200.", "r²SCAN relaxation of carriers that the clean core traps, in the dipole's cell, with a search for lower electronic states, in our DFT code, 4 runs (576 atoms): 450 to 2,179 s each on 32 vCPUs (AMD EPYC, Intel Xeon).", "dielectric-dependent r²SCAN hybrid single point of the defect in the dipole's cell, with a search for lower electronic states, in our DFT code (576 atoms): 293 s on one H100.", "dielectric-dependent r²SCAN hybrid single point of the host alone in the dipole's cell, with a search for lower electronic states, in our DFT code (576 atoms): 71 s on one H200.", "r²SCAN relaxation of the host alone in the perfect supercell, with a search for lower electronic states, in our DFT code (576 atoms): 513 s on 32 vCPUs (AMD EPYC).", "r²SCAN relaxation of the defect in the perfect supercell, with a search for lower electronic states, in our DFT code, 4 runs (576 atoms): 47 to 75 s each on one H100.", "HSE06 single point of the defect in the perfect supercell, with a search for lower electronic states, in our DFT code, 2 runs (576 atoms): 75 to 244 s each on one H100.", "HSE06 single point of the host alone in the perfect supercell, with a search for lower electronic states, in our DFT code (576 atoms): 57 s on one H200.", "dielectric-dependent r²SCAN hybrid single point of the defect in the perfect supercell, with a search for lower electronic states, in our DFT code (576 atoms): 96 s on one H100.", "dielectric-dependent r²SCAN hybrid single point of the host alone in the perfect supercell, with a search for lower electronic states, in our DFT code (576 atoms): 70 s on one H200."]}